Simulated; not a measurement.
{"formula": "WAlB", "space_group": "Cmcm", "property": "Seebeck coefficient against doping and temperature", "of": {"carriers": "holes"}, "method": {"name": "Boltzmann equation at a constant relaxation time, on HSE06's bands with spin–orbit coupling, as our own script fitted them to its levels and r²SCAN's", "program": "The DFT code and BoltzTraP2 26.3.1", "known_error": "In our tests on five undoped semimetals at 300 K, it had the wrong sign in two, and missed the measured coefficients by 8 to 79 μV/K, while it gave another, Fe₂VAl, a false gap of about 1 eV. In later tests with the DFT code on ScAs and WSi₂, whose bands overlap by over 1 eV, it had the right signs, and missed their small coefficients by up to 7 μV/K. Our only test on a doped crystal whose bands overlap by over 0.1 eV in r²SCAN was Cu₃SbSe₄, which is really a semiconductor, and there it missed measured coefficients by up to 370 μV/K."}, "notes": ["Each mass is that of one parabolic band with as many holes and the same conductivity or Seebeck coefficient. Those are of the holes alone, and count the undoped crystal's own among them.", "The values without an axis are for grains of all orientations side by side.", "While one sign of carrier conducts, the coefficient depends on how the relaxation time changes with energy, and not on its length. The second set of values has scattering in proportion to the density of states, which in doped crystals missed measurements by more, nearly always falling short, and sometimes had the wrong sign. Among undoped semimetals it had the measured sign in CoSi, NbP, NbAs, TaAs and ScAs, but on r²SCAN's bands not in Fe₂VAl.", "Doping only moves the Fermi level in the static crystal's bands, which is crude at 10²¹ per cm³. Phonon drag and polarons are left out, and whether the crystal can be so doped or so heated isn't calculated."], "caution": "Some of these results are doubtful; see the notes after them.", "values": {"net_doping_per_cm3": [1e+18, 1e+19, 1e+20, 1e+21], "seebeck_coefficient_microvolt_per_K": {"300 K": [-16, -16, -15, -9], "600 K": [-24, -24, -24, -15], "900 K": [-26, -26, -25, -13]}, "seebeck_coefficient_with_scattering_by_density_of_states_microvolt_per_K": {"300 K": [10, 10, 10, 3], "600 K": [11, 11, 11, 9], "900 K": [9, 9, 9, 11]}, "seebeck_coefficient_by_axis_microvolt_per_K": {"a": {"300 K": [-13, -13, -13, -7], "600 K": [-20, -20, -19, -10], "900 K": [-19, -19, -18, -4]}, "b": {"300 K": [-37, -37, -37, -32], "600 K": [-61, -61, -62, -60], "900 K": [-75, -75, -75, -72]}, "c": {"300 K": [-13, -13, -13, -5], "600 K": [-19, -19, -19, -10], "900 K": [-21, -21, -20, -11]}}, "conductivity_over_relaxation_time_1e18_per_ohm_m_s": {"300 K": [220, 220, 210, 190], "600 K": [220, 220, 210, 190], "900 K": [220, 220, 220, 200]}, "conductivity_over_relaxation_time_by_axis_1e18_per_ohm_m_s": {"a": {"300 K": [360, 360, 360, 320], "600 K": [370, 370, 360, 330], "900 K": [380, 380, 370, 350]}, "b": {"300 K": [74, 73, 71, 49], "600 K": [75, 74, 72, 52], "900 K": [76, 76, 74, 57]}, "c": {"300 K": [210, 210, 210, 190], "600 K": [210, 210, 210, 190], "900 K": [210, 210, 210, 200]}}, "undoped_seebeck_coefficient_microvolt_per_K": {"300 K": -16, "600 K": -24, "900 K": -26}, "undoped_seebeck_coefficient_with_scattering_by_density_of_states_microvolt_per_K": {"300 K": 10, "600 K": 11, "900 K": 9}, "undoped_seebeck_coefficient_by_axis_microvolt_per_K": {"a": {"300 K": -13, "600 K": -20, "900 K": -19}, "b": {"300 K": -37, "600 K": -61, "900 K": -75}, "c": {"300 K": -13, "600 K": -19, "900 K": -21}}, "undoped_conductivity_over_relaxation_time_1e18_per_ohm_m_s": {"300 K": 220, "600 K": 220, "900 K": 220}, "undoped_conductivity_over_relaxation_time_by_axis_1e18_per_ohm_m_s": {"a": {"300 K": 360, "600 K": 370, "900 K": 380}, "b": {"300 K": 74, "600 K": 75, "900 K": 76}, "c": {"300 K": 210, "600 K": 210, "900 K": 210}}, "undoped_carriers_of_each_sign_per_cm3": {"300 K": 1.3e+21, "600 K": 1.4e+21, "900 K": 1.5e+21}, "fermi_level_below_the_valence_band_top_eV": {"300 K": [0.8, 0.81, 0.81, 0.89], "600 K": [0.81, 0.81, 0.82, 0.9], "900 K": [0.82, 0.83, 0.83, 0.9]}, "conductivity_mass_in_electron_masses": {"300 K": [0.43, 0.43, 0.43, 0.42], "600 K": [0.43, 0.43, 0.43, 0.42], "900 K": [0.43, 0.43, 0.43, 0.43]}, "seebeck_mass_in_electron_masses": {"300 K": [0.74, 0.74, 0.75, 1.0], "600 K": [0.82, 0.82, 0.84, 1.0], "900 K": [0.88, 0.88, 0.9, 1.0]}, "overlap_of_these_bands_eV": 1.07}, "structure": {"cell": {"a": 3.203, "b": 13.916, "c": 3.105}, "sites": [["W", "4c", 0, 0.0902, 0.25], ["Al", "4c", 0, 0.3001, 0.25], ["B", "4c", 0, 0.4655, 0.25]], "relaxed_in": "r²SCAN", "starting_structure": "a calculated one from the Materials Project"}, "ground_state": {"method": "r²SCAN", "program": "dft", "energy_above_hull_meV_per_atom": 0, "magnetic_order": "none"}, "notes_on_the_results": {"notes": ["The bands are r²SCAN's, corrected by a fit to HSE06's own levels at 95 k-points. Near the edges the fit misses a point that is left out of it by about 17 meV, on average.", "The bands have an overlap of 1.07 eV, against an overlap of 1.00 eV in r²SCAN with spin–orbit coupling. A narrow gap or an overlap can change much with the method, and these results with it.", "Within 0.3 eV of their top, the valence bands have maxima at a point near k = (0.06, 0.08, 0) (2 valleys). Here k is in the reciprocal axes of the conventional cell. Valleys with a barrier of under 15 meV between them count as one.", "BoltzTraP2 interpolated the bands from 618 k-points that symmetry leaves distinct, and misses further points in and around the overlap by about 7 meV.", "If the real crystal has a gap, even HSE06 may leave it too narrow or closed, since the structure was relaxed without one, which can move the bonds that set it.", "The undoped crystal's own electrons and holes change the coefficient by 10 μV/K or more up to 10²¹ per cm³ at 300 K, up to 10²¹ at 600 K and up to 10²¹ at 900 K, and the second set's often at heavier doping and lower temperature too. Those values, of which some even have their sign reversed, hang on the overlap, and on giving electrons and holes the same relaxation time.", "The undoped values hang on the overlap, and the coefficient above all on the assumption that electrons and holes have the same relaxation time. At 300, 600 and 900 K the two sets disagree even in its sign, so the bands alone don't settle it.", "No doping that was calculated gives the coefficient the carriers' own sign, so they have no power factor."]}, "run_times": {"this_property": ["r²SCAN+SOC single point with band energies, 7 runs (6 atoms, 720 k-points): from 8 s (bands at 20 k-points) to 15 s (bands at 255 k-points) on 16 vCPUs (AMD EPYC), summing to 83 s.", "Gaussian-process model of a hybrid's correction to the bands, 4 runs: 1 s each on 4 vCPUs (Intel Xeon), summing to 4 s.", "HSE06+SOC single point with band energies, 3 runs (6 atoms, 100 k-points, light settings): from 2.4 min (bands at 20 k-points) to 4.5 min (bands at 28 k-points) on 16 vCPUs (AMD EPYC), summing to 11 min.", "BoltzTraP2, band interpolation and Boltzmann transport (6 atoms, 6 bands, 618 irreducible k-points): 8 s on 4 vCPUs (Intel Xeon).", "BoltzTraP2, band interpolation and search for valleys (6 atoms, 6 bands, 618 irreducible k-points): 6 s on 4 vCPUs (Intel Xeon).", "Together these used 3.3 vCPU-hours."]}}